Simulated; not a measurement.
{"formula": "Sr2CoRuO6", "space_group": "C2/m", "property": "magnetic ground state among collinear orders", "method": {"name": "r²SCAN+U (U = 2.3 eV on Co)", "program": "dft", "known_error": "On oxides and halides with a U in our tests, it told rightly whether a magnet has a net moment or is an antiferromagnet in 158 of 184, missed measured ordered moments by 0.3 μB on average, and gave an order to 10 of 11 that really have none. Its competing phases and elements may have used any of our builds. Put on one zero, their energies agreed within 0.13 meV per atom in nine of ten, but about one magnetic run in fifty ended in another state."}, "notes": ["The moments are spins alone, and a site's is that within a sphere whose radius is about 0.4 of its atom's shortest bond. That holds only a third to three quarters of a 4d or 5d ion's spin.", "A label such as O2 counts that element's sites, in the structure's order."], "caution": "Some of these results are doubtful; see the notes after them.", "structure": {"cell": {"a": 7.563, "b": 8.01, "c": 5.456, "beta": 133.59}, "sites": [["Sr", "4g", 0, 0.2493, 0], ["Co", "2c", 0, 0, 0.5], ["Ru", "2d", 0, 0.5, 0.5], ["O", "4h", 0, 0.2575, 0.5], ["O", "4i", 0.2135, 0, 0.4365], ["O", "4i", 0.2884, 0, 0.0131]], "relaxed_in": "r²SCAN+U (U = 2.3 eV on Co)", "starting_structure": "a calculated one from the Alexandria database"}, "values": {"magnetic_order": "antiferromagnetic", "kind_of_order_is_decided_in_this_method": false, "net_moment_μB_per_formula_unit": 0.0, "site_moments_μB": {"Co": [2.92, -2.92], "Ru": [1.46, -1.46], "O2": [0.12, -0.12], "O1": [0.21, -0.21], "O3": [0.22, -0.22]}, "list_of_orders": [{"order": "the ground state's order (spins opposed in all of the Co–Ru pairs at 3.78 Å and none at 3.98 Å)", "energy_meV_per_magnetic_atom": -82}, {"order": "spins opposed in all of the Co–Ru pairs at 3.78 Å and half at 3.98 Å", "energy_meV_per_magnetic_atom": -44}, {"order": "parallel spins", "energy_meV_per_magnetic_atom": 0}, {"order": "Co opposed to Ru (spins opposed in all of the Co–Ru pairs at 3.78 Å and all at 3.98 Å)", "energy_meV_per_magnetic_atom": 7.7}]}, "ground_state": {"method": "r²SCAN+U", "program": "dft", "energy_above_hull_meV_per_atom": 0}, "notes_on_the_results": {"notes": ["By their coarse meshes of k-points, the list's energies can be several meV off.", "The crystal's relaxation began in space group P2_1/c with 20 atoms in the primitive cell, and ended within 0.03 Å of the higher symmetry of space group C2/m.", "Spins are opposed in all of the Co–Ru pairs at 3.78 Å and in none at 3.95 Å. The pairs that O bridges at over 140° are Co–O–Ru at 3.78 Å (165°), all opposed; and Co–O–Ru at 3.95 Å (166°) and 4.01 Å (180°), all parallel.", "This is the lowest state found from 27 collinear starts. The list's distances and energies, per Co or Ru atom, are from rougher runs with fewer k-points, on one structure from earlier in the search, far from the final one. With the two compared states relaxed and with the full k-points, this state lies 66 meV per Co or Ru atom below parallel spins. The list leaves out further states, from +82 up. In the list, the state at 0 is a metal.", "The electrons with a U may settle in several states, and this is the lowest that a search found in this cell.", "The crystal has moments on Ru, which has no U, and in our tests on such compounds the gap in r²SCAN+U was typically a third of HSE06's.", "The ground state leaves out spin–orbit coupling, which is strong on Ru, and can change or remove the moments, and with them the order and any gap."]}}